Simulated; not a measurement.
{"formula": "Y2AuAl", "space_group": "P4/mmm", "property": "Bader charges", "method": {"name": "r²SCAN, with Bader's analysis of the density", "program": "our DFT code", "known_error": "In our tests on over 100 crystals, our DFT code's and VASP's mean charges of an element differed by 0.01 e in the median, and by about 0.3 e at most, in perchlorates, where our DFT code's match a calculation with all the electrons."}, "notes": ["A Bader charge is not an oxidation state: in a salt it's usually smaller, and in an alloy it also counts how the atoms share the space.", "Our own script averages the atoms' charges, and gives any maximum of the density on a bond between two like atoms of a non-metal or metalloid to those atoms.", "Electrons between the atoms, as in an electride, count as an atom's unless the density has a maximum there.", "The values leave out spin–orbit coupling."], "values": {"mean_charges_e": {"Y": 1.56, "Au": -1.73, "Al": -1.4}, "mean_basin_volumes_Å3": {"Y": 16.7, "Au": 30.4, "Al": 30.1}}, "structure": {"cell": {"a": 3.549, "c": 7.45}, "sites": [["Y", "2g", 0, 0, 0.2426], ["Au", "1c", 0.5, 0.5, 0], ["Al", "1d", 0.5, 0.5, 0.5]], "relaxed_in": "r²SCAN", "starting_structure": "a calculated one from the Alexandria database"}, "ground_state": {"method": "r²SCAN", "program": "our DFT code", "energy_above_hull_meV_per_atom": 53, "magnetic_order": "none"}, "notes_on_the_results": {"notes": ["The remaining notes are on the crystal's structure and ground state.", "Another structure of this formula, one from Alexandria in space group Amm2, lies 23 meV per atom below the crystal."]}, "run_times": {"this_property": ["Our DFT code, r²SCAN single point with Bader charges (4 atoms, 2,250 k-points): 29 s on 4 vCPUs (Intel Xeon)."]}}